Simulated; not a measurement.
{"formula": "MoPd12In3", "space_group": "P4/mmm", "property": "electric field gradients and quadrupole couplings", "method": {"name": "r²SCAN", "program": "our DFT code", "known_error": "In our tests on 74 crystals, none a known magnet or with a U, 83 quadrupole couplings lay typically 10% from the measured ones, but small ones can be far off, and in four salts with nearly degenerate d orbitals Fe's Mössbauer splittings were mostly 1.6 to 3 times too large."}, "notes": ["The gradients are for atoms at rest. Vzz is the tensor's principal value of largest size. A coupling is the size of eQVzz/h, for the isotope's tabulated quadrupole moment Q (Stone, IAEA, INDC(NDS)-0833, 2021). A site's number counts its element's sites in the structure's order.", "Spin–orbit coupling is left out, which can move the gradients at and beside In. In our tests it moved some heavy elements' by next to nothing, and Bi's in Bi₂Se₃ by over half.", "The gradients are those of the magnetic state, whose order, uneven filling of the orbitals or slight distortion can give a site a gradient or an asymmetry that the structure's symmetry forbids. Where it makes a site's atoms differ, the largest is given. An NQR line leaves out the hyperfine field of that order, which would split it.", "The remaining notes are on the crystal's structure and ground state.", "r²SCAN can give a metal moments that are too large, or that the real one lacks, and can choose the wrong order."], "caution": "Some of these results are doubtful; see the notes after them.", "structure": {"cell": {"a": 3.953, "c": 16.067}, "sites": [["Mo", "1a", 0, 0, 0], ["Pd", "1c", 0.5, 0.5, 0], ["Pd", "1d", 0.5, 0.5, 0.5], ["Pd", "2h", 0.5, 0.5, 0.2439], ["Pd", "4i", 0, 0.5, 0.1165], ["Pd", "4i", 0, 0.5, 0.3732], ["In", "1b", 0, 0, 0.5], ["In", "2g", 0, 0, 0.2504]], "relaxed_in": "r²SCAN", "starting_structure": "a calculated one from the Alexandria database"}, "values": {"sites": {"Mo": {"Vzz_1e21_V_per_m2": 0.41, "asymmetry": 0.0, "isotope": "95Mo", "quadrupole_coupling_size_MHz": 0.22, "highest_NQR_line_MHz": 0.066}, "Pd1": {"Vzz_1e21_V_per_m2": -8.36, "asymmetry": 0.0, "isotope": "105Pd", "quadrupole_coupling_size_MHz": 133, "highest_NQR_line_MHz": 40.0}, "Pd2": {"Vzz_1e21_V_per_m2": -6.36, "asymmetry": 0.0, "isotope": "105Pd", "quadrupole_coupling_size_MHz": 101, "highest_NQR_line_MHz": 30.4}, "Pd3": {"Vzz_1e21_V_per_m2": -6.52, "asymmetry": 0.0, "isotope": "105Pd", "quadrupole_coupling_size_MHz": 104, "highest_NQR_line_MHz": 31.2}, "Pd4": {"Vzz_1e21_V_per_m2": -7.74, "asymmetry": 0.32, "isotope": "105Pd", "quadrupole_coupling_size_MHz": 124, "highest_NQR_line_MHz": 36.3}, "Pd5": {"Vzz_1e21_V_per_m2": -5.22, "asymmetry": 0.26, "isotope": "105Pd", "quadrupole_coupling_size_MHz": 83.2, "highest_NQR_line_MHz": 24.6}, "In1": {"Vzz_1e21_V_per_m2": 0.29, "asymmetry": 0.0, "Vzz_axis": "along c", "isotope": "115In", "quadrupole_coupling_size_MHz": 5.43, "highest_NQR_line_MHz": 0.906}, "In2": {"Vzz_1e21_V_per_m2": 0.8, "asymmetry": 0.0, "Vzz_axis": "along c", "isotope": "115In", "quadrupole_coupling_size_MHz": 15.0, "highest_NQR_line_MHz": 2.5}}}, "ground_state": {"method": "r²SCAN", "program": "our DFT code", "energy_above_hull_meV_per_atom": 15, "magnetic_order": "ferromagnetic", "kind_of_order_is_decided_in_this_method": false}, "notes_on_the_results": {"notes": ["At In1, a coarser mesh of k-points changes the gradient by 18%.", "At In2, a coarser mesh of k-points changes the gradient by 8%.", "By Löwdin's projections, In1's p orbital along the axis of Vzz holds 0.67 electrons, and the two across it 0.67 each on average; In2's p orbital along the axis of Vzz holds 0.70 electrons, and the two across it 0.67 each on average. These counts move charge from anions to cations, so they compare only between sites with like neighbours, and to about 0.03 electron. In our tests an imbalance of under 0.2 electron followed the gradient poorly.", "The gradient at Pd1, Pd2, Pd3, Pd4 and Pd5 is what is left of large parts that cancel. In our repeats of gradients over 0.3 × 10²¹ V/m² that passed our other checks, our DFT code's and VASP's sizes differed by over a quarter at 3 of 36 sites of Pd and 12 of 55 of Pt.", "At Mo, Pd1, Pd2, Pd3, Pd4 and Pd5, a coarser mesh of k-points may change the gradient by up to a quarter, or by 0.04 × 10²¹ V/m² where it is small.", "The remaining notes are on the crystal's structure and ground state.", "The magnetic order is undecided, since the lowest states are too close to rank with confidence."]}, "run_times": {"this_property": ["Our DFT code, r²SCAN single point with electric field gradients, 2 runs (16 atoms, spin-polarised): 43 s (768 k-points) and 60 s (507 k-points) on 16 vCPUs (AMD EPYC).", "Our DFT code, r²SCAN single point (16 atoms, 1,152 k-points, spin-polarised): 87 s on 16 vCPUs (AMD EPYC).", "Together these used 51 vCPU-minutes."]}}